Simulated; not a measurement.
{"formula": "K4BaV2S8", "space_group": "Ibam", "property": "Raman spectrum", "method": {"name": "harmonic modes at Γ, from force constants by displacements in r²SCAN+rVV10, and Born charges and Raman tensors by perturbation theory in r²SCAN, with Placzek's formula for a powder's areas at 532 nm and 300 K, off resonance", "program": "The DFT code, with our own scripts for the modes, their symmetries and their areas", "known_error": "In our tests on 40 insulators, half of 110 measured Raman lines were met within 1.4%, and nine in ten within 7%; the line of largest area was the one that is measured strongest in 8 of 10 crystals (whose spectra we took from memory), and no efficiency was set against a measured one."}, "notes": ["Strongest means of largest area. Widths aren't calculated, and a narrow line may stand taller.", "Only a few kinds of bond are examined in naming a mode's motion, so it may also stretch others.", "The remaining notes are on the crystal's structure and ground state.", "The gap in r²SCAN+rVV10 is typically 20 to 30% too narrow, by our tests."], "caution": "Some of these results are doubtful; see the notes after them.", "values": {"lines_allowed_by_symmetry": 45, "strongest_line_cm-1": 431, "strongest_line_percent_of_area": 31, "strongest_line_efficiency_1e-9_per_cm_per_sr": 1900, "total_efficiency_1e-9_per_cm_per_sr": 6100, "lines": [{"frequency_cm-1": 47, "symmetry": "B3g", "area_percent_of_strongest": null, "kinetic_energy_and_motion": "S 70%, K 24%; turns VS₄ groups"}, {"frequency_cm-1": 56, "symmetry": "B2g", "area_percent_of_strongest": 4, "kinetic_energy_and_motion": "S 69%, Ba 15%; turns VS₄ groups"}, {"frequency_cm-1": 60, "symmetry": "B1g", "area_percent_of_strongest": 1, "kinetic_energy_and_motion": "S 55%, K 26%, V 19%; shifts VS₄ groups"}, {"frequency_cm-1": 64, "symmetry": "B3g", "area_percent_of_strongest": 8, "kinetic_energy_and_motion": "Ba 41%, S 32%, K 19%"}, {"frequency_cm-1": 65, "symmetry": "B1g", "area_percent_of_strongest": "<1", "kinetic_energy_and_motion": "S 40%, Ba 29%, V 16%"}, {"frequency_cm-1": 69, "symmetry": "B3g", "area_percent_of_strongest": 3, "kinetic_energy_and_motion": "K 39%, Ba 35%, S 19%"}, {"frequency_cm-1": 71, "symmetry": "B2g", "area_percent_of_strongest": "<1", "kinetic_energy_and_motion": "Ba 47%, K 35%"}, {"frequency_cm-1": 73, "symmetry": "Ag", "area_percent_of_strongest": 2, "kinetic_energy_and_motion": "K 96%"}, {"frequency_cm-1": 78, "symmetry": "B2g", "area_percent_of_strongest": "<1", "kinetic_energy_and_motion": "K 57%, S 32%"}, {"frequency_cm-1": 81, "symmetry": "Ag", "area_percent_of_strongest": 11, "kinetic_energy_and_motion": "S 62%, V 24%; shifts VS₄ groups"}, {"frequency_cm-1": 82, "symmetry": "B1g", "area_percent_of_strongest": 2, "kinetic_energy_and_motion": "K 49%, S 40%"}, {"frequency_cm-1": 84, "symmetry": "B3g", "area_percent_of_strongest": "<1", "kinetic_energy_and_motion": "K 74%, S 19%"}, {"frequency_cm-1": 90, "symmetry": "B1g", "area_percent_of_strongest": "<1", "kinetic_energy_and_motion": "K 79%"}, {"frequency_cm-1": 90, "symmetry": "Ag", "area_percent_of_strongest": "<1", "kinetic_energy_and_motion": "K 73%, S 18%"}, {"frequency_cm-1": 100, "symmetry": "B1g", "area_percent_of_strongest": 4, "kinetic_energy_and_motion": "K 57%, S 29%"}, {"frequency_cm-1": 102, "symmetry": "B2g", "area_percent_of_strongest": 1, "kinetic_energy_and_motion": "K 42%, S 35%, Ba 18%"}, {"frequency_cm-1": 111, "symmetry": "B2g", "area_percent_of_strongest": 5, "kinetic_energy_and_motion": "S 62%, K 35%"}, {"frequency_cm-1": 111, "symmetry": "Ag", "area_percent_of_strongest": 5, "kinetic_energy_and_motion": "S 48%, K 33%, V 20%; shifts VS₄ groups"}, {"frequency_cm-1": 114, "symmetry": "B3g", "area_percent_of_strongest": 2, "kinetic_energy_and_motion": "K 60%, S 35%"}, {"frequency_cm-1": 115, "symmetry": "B1g", "area_percent_of_strongest": 1, "kinetic_energy_and_motion": "Ba 39%, S 32%, K 25%"}, {"frequency_cm-1": 131, "symmetry": "B2g", "area_percent_of_strongest": 3, "kinetic_energy_and_motion": "S 57%, K 16%, Ba 15%"}, {"frequency_cm-1": 133, "symmetry": "B3g", "area_percent_of_strongest": "<1", "kinetic_energy_and_motion": "S 65%, K 19%; turns VS₄ groups"}, {"frequency_cm-1": 135, "symmetry": "Ag", "area_percent_of_strongest": 6, "kinetic_energy_and_motion": "K 59%, S 37%"}, {"frequency_cm-1": 139, "symmetry": "B1g", "area_percent_of_strongest": "<1", "kinetic_energy_and_motion": "K 80%, S 18%"}, {"frequency_cm-1": 146, "symmetry": "B3g", "area_percent_of_strongest": 4, "kinetic_energy_and_motion": "K 60%, S 33%"}, {"frequency_cm-1": 146, "symmetry": "Ag", "area_percent_of_strongest": 7, "kinetic_energy_and_motion": "S 69%, K 24%"}, {"frequency_cm-1": 148, "symmetry": "B1g", "area_percent_of_strongest": "<1", "kinetic_energy_and_motion": "K 61%, S 23%"}, {"frequency_cm-1": 183, "symmetry": "Ag", "area_percent_of_strongest": 13, "kinetic_energy_and_motion": "S 94%; bends VS₄ groups"}, {"frequency_cm-1": 185, "symmetry": "B1g", "area_percent_of_strongest": 17, "kinetic_energy_and_motion": "S 87%; bends VS₄ groups"}, {"frequency_cm-1": 187, "symmetry": "B2g", "area_percent_of_strongest": 14, "kinetic_energy_and_motion": "S 97%; bends VS₄ groups"}, {"frequency_cm-1": 191, "symmetry": "B3g", "area_percent_of_strongest": 27, "kinetic_energy_and_motion": "S 95%; bends VS₄ groups"}, {"frequency_cm-1": 211, "symmetry": "Ag", "area_percent_of_strongest": 6, "kinetic_energy_and_motion": "S 87%; bends VS₄ groups"}, {"frequency_cm-1": 211, "symmetry": "B3g", "area_percent_of_strongest": 2, "kinetic_energy_and_motion": "S 83%, V 17%; bends VS₄ groups"}, {"frequency_cm-1": 212, "symmetry": "B1g", "area_percent_of_strongest": 2, "kinetic_energy_and_motion": "S 79%, V 20%; bends VS₄ groups"}, {"frequency_cm-1": 213, "symmetry": "B2g", "area_percent_of_strongest": 12, "kinetic_energy_and_motion": "S 85%; bends VS₄ groups"}, {"frequency_cm-1": 214, "symmetry": "Ag", "area_percent_of_strongest": 4, "kinetic_energy_and_motion": "S 82%, V 17%; bends VS₄ groups"}, {"frequency_cm-1": 217, "symmetry": "B1g", "area_percent_of_strongest": 29, "kinetic_energy_and_motion": "S 86%; bends VS₄ groups"}, {"frequency_cm-1": 426, "symmetry": "B1g", "area_percent_of_strongest": "<1", "kinetic_energy_and_motion": "S 100%; stretches V–S symmetrically"}, {"frequency_cm-1": 431, "symmetry": "Ag", "area_percent_of_strongest": 100, "kinetic_energy_and_motion": "S 100%; stretches V–S symmetrically"}, {"frequency_cm-1": 488, "symmetry": "B1g", "area_percent_of_strongest": "<1", "kinetic_energy_and_motion": "V 52%, S 48%; stretches V–S antisymmetrically"}, {"frequency_cm-1": 489, "symmetry": "Ag", "area_percent_of_strongest": 2, "kinetic_energy_and_motion": "V 50%, S 50%; stretches V–S antisymmetrically"}, {"frequency_cm-1": 498, "symmetry": "B2g", "area_percent_of_strongest": 3, "kinetic_energy_and_motion": "V 51%, S 49%; stretches V–S antisymmetrically"}, {"frequency_cm-1": 501, "symmetry": "B3g", "area_percent_of_strongest": 6, "kinetic_energy_and_motion": "V 51%, S 49%; stretches V–S antisymmetrically"}, {"frequency_cm-1": 508, "symmetry": "B1g", "area_percent_of_strongest": 5, "kinetic_energy_and_motion": "S 50%, V 50%; stretches V–S antisymmetrically"}, {"frequency_cm-1": 510, "symmetry": "Ag", "area_percent_of_strongest": 6, "kinetic_energy_and_motion": "V 50%, S 50%; stretches V–S antisymmetrically"}], "optical_modes_by_where_symmetry_allows_them": {"Raman": "12Ag + 14B1g + 9B2g + 10B3g", "infrared": "9B1u + 12B2u + 13B3u", "neither Raman nor infrared": "8Au"}, "mean_electronic_permittivity": 4.46}, "structure": {"cell": {"a": 8.92, "b": 18.244, "c": 9.875}, "sites": [["K", "8g", 0, 0.2497, 0.25], ["K", "8j", 0.1261, 0.4245, 0], ["Ba", "4a", 0, 0, 0.25], ["V", "8j", 0.21, 0.135, 0], ["S", "8j", 0.025, 0.8919, 0], ["S", "8j", 0.2329, 0.2512, 0], ["S", "16k", 0.1899, 0.4113, 0.3224]], "relaxed_in": "r²SCAN+rVV10", "starting_structure": "a measured one from the Crystallography Open Database"}, "ground_state": {"method": "r²SCAN+rVV10", "program": "dft", "energy_above_hull_meV_per_atom": 0, "magnetic_order": "none"}, "notes_on_the_results": {"notes": ["Its lines under 50 cm⁻¹ aren't counted among the strongest, in the shares or in the efficiencies. They lie close to the laser's own line, and their areas go nearly as the inverse square of an unsure frequency. As calculated, and in percent of the strongest line above 50 cm⁻¹, the area is 15 at 47 cm⁻¹.", "In the vibration at 431 cm⁻¹, with the largest move of an atom taken as 0.1 Å, the first-order changes of length include +0.08 to +0.11 Å for V–S (2.13 to 2.15 Å long, and changing most at 2.15) and −0.10 to +0.02 Å for K–S (3.17 to 3.58 Å long, and changing most at 3.17).", "For the three strongest lines above 50 cm⁻¹, the sites with at least 15% of the kinetic energy are: S3 (48%), S1 (29%) and S2 (22%) in the Ag line at 431 cm⁻¹; S1 (47%), S2 (22%) and S3 (17%) in the B1g line at 217 cm⁻¹; S3 (39%), S2 (30%) and S1 (26%) in the B3g line at 191 cm⁻¹. An element's sites are numbered in the structure's order.", "With a least direct gap of only 1.80 eV in r²SCAN+rVV10, the Raman strengths are rough, and in our test a gap of 1.2 eV gave ZnO the wrong strongest line. They grow fast as a gap narrows, so any error in the gap shows in them, and a laser of 2.33 eV that is near the real gap, or above it, gives other strengths, by resonance.", "A separate calculation of its harmonic spectrum, by frozen waves, found no imaginary mode at its own wavevectors."]}, "run_times": {"this_property": ["r²SCAN+rVV10 finite-difference Γ-point phonons with their ground state (30 atoms, 3×3×3 k-mesh): 4.9 min on 16 vCPUs (Intel Xeon).", "r²SCAN DFPT permittivity and Born charges with their ground state (30 atoms, 3×3×3 k-mesh, further k-points of its own for the field's response): 29 s on 16 vCPUs (AMD EPYC).", "r²SCAN DFPT Raman tensors and χ⁽²⁾ with their ground state (30 atoms, 3×3×3 k-mesh, further k-points of its own for the field's response): 2.2 min on 16 vCPUs (AMD EPYC).", "Together these used 2.0 vCPU-hours."]}}